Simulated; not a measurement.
{"formula": "BaAu2GeSe4", "space_group": "I222", "property": "band gap under pressure", "method": {"name": "r²SCAN+rVV10, from cells of slightly less and more volume with the shape and atoms relaxed, at 0 K", "program": "dft", "known_error": "In our tests of r²SCAN on nine mostly stiff crystals without moments, the gap's dE/d ln V was on average 1.0 eV from the measured one and its dE/dP 7 meV per GPa, though a soft crystal's error per GPa can be many times that."}, "notes": ["The slopes leave out spin–orbit coupling, which can change them."], "caution": "The crystal's structure or ground state is in some doubt; see the notes after the results.", "structure": {"cell": {"a": 6.685, "b": 7.936, "c": 8.295}, "sites": [["Ba", "2a", 0, 0, 0], ["Au", "4j", 0, 0.5, 0.1761], ["Ge", "2c", 0, 0, 0.5], ["Se", "8k", 0.2, 0.1769, 0.6668]], "relaxed_in": "r²SCAN+rVV10", "starting_structure": "a calculated one, made by putting other elements into a structure from the Materials Project or the Crystallography Open Database and relaxing it with the learned potential PET-OMat"}, "values": {"gap_slope_with_pressure_meV_per_GPa": -170, "gap_slope_with_log_volume_eV": 5.53, "least_direct_gap_slope_with_log_volume_eV": 5.53, "hydrostatic_bulk_modulus_GPa": 32.5}, "ground_state": {"method": "r²SCAN+rVV10", "program": "dft", "energy_above_hull_meV_per_atom": 12, "band_gap_eV": 0.61, "band_gap_with_spin_orbit_eV": 0.59, "magnetic_order": "none"}, "notes_on_the_results": {"notes": ["With 2% less and more volume (steps of 0.02 in ln V), and the shape and atoms relaxed, the pressure changes by +0.69 and −0.61 GPa, which is a bulk modulus of 32.5 GPa. Each 1% of volume changes a by 0.07%, b by 0.52% and c by 0.40%.", "The r²SCAN+rVV10 gap changes by −113 meV when squeezed and by +109 meV when stretched, so dE/d ln V is 5.53 eV and dE/dP is −170.2 meV per GPa.", "The gap stays direct, so the least direct gap has nearly the same slope.", "The remaining notes are on the crystal's structure and ground state.", "At its size, the gap in r²SCAN+rVV10 is typically 20 to 40% too narrow, by our tests, and can be under half the real one."]}, "run_times": {"this_property": ["r²SCAN+rVV10 relaxation in a fixed cell, 6 runs (8 atoms, 192 k-points): from 13 s (1 step) to 24 s (4 steps) on 16 vCPUs (AMD EPYC), summing to 2.0 min.", "r²SCAN+rVV10 single point with band energies, 3 runs (8 atoms, 108 k-points, bands at 37 k-points): 30 to 31 s each on 4 vCPUs (AMD EPYC), summing to 92 s.", "Together these used 38 vCPU-minutes."]}}